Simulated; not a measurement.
{"formula": "SrMnO2I", "space_group": "Cmcm", "property": "lattice thermal conductivity", "of": {"temperature_K": 600}, "method": {"name": "the phonons' Boltzmann equation with three-phonon, four-phonon and isotope scattering but none by spins, and wave-like tunnelling between branches, on forces from r²SCAN+U", "program": "The DFT code, phono3py 4.13 and FourPhonon 1.3, with our own scripts for the force constants", "known_error": "In our test of r²SCAN near 300 K on 7 crystals with such strongly damped phonons, it was typically a factor of 1.4 from the measured value, and mostly too low. None of those was a metal or a magnet, or held hydrogen."}, "notes": ["The crystal is taken as perfectly ordered, and any mixing of its elements on one kind of site, as in a solid solution, would usually lower the conductivity, and greatly if their masses differ widely.", "The conductivity is a mean over directions, for the perfect lattice as it is at 0 K, whether or not that survives to this temperature.", "The force constants were fitted to the forces in 64 randomly displaced supercells, with Born charges found by perturbation theory with PBEsol+U, on the crystal as relaxed in that, with a U of 3.9 eV on Mn.", "The strongest bonds set the cubic forces' share, which says little of a loosely held atom.", "The carriers' medians are weighted by the heat that each mode carries, and that of the free path needn't be the product of the other two. These medians follow whichever modes still carry the heat, so more scattering can raise them.", "The carriers' speed along a direction is only its part that way, and the figures that name no direction are of the mean.", "Branches are counted from the lowest at each wavevector.", "The phonons' mesh has 990 wavevectors, and a listed mode's share of the heat is that of all its equivalent wavevectors together. The modes nearest Γ also stand for the longer waves that the mesh misses, so their shares, and those of the lowest frequencies, depend on the mesh. The four-phonon rates are sampled at random, so the lifetime and share of a mode that is scattered mostly that way can be far off.", "Tunnelling between branches is in the conductivity, and is left out of the shares of the heat and of the medians.", "The heat capacity and the diffusivity too are the vibrations' alone.", "Wavevectors q are in the reciprocal axes of the conventional cell. After ≡ comes the shortest equivalent one.", "The values leave out spin–orbit coupling.", "The remaining notes are on the crystal's structure and ground state.", "In our tests on oxides, the gap in r²SCAN with a U missed measured ones by 0.5 eV on average, and was about as often too wide as too narrow.", "With spin–orbit coupling a gap in r²SCAN+U is usually too narrow, so it needn't be nearer the real one than the gap without.", "r²SCAN+U can choose the wrong magnetic order, or give one to a crystal that really has none."], "caution": "Some of these results are doubtful; see the notes after them.", "values": {"conductivity_W_per_m_K": 2.1, "conductivity_by_axis_W_per_m_K": {"a": 1.6, "b": 0.6, "c": 4.0}, "isotopically_pure_conductivity_W_per_m_K": 2.1, "conductivity_in_100_nm_grains_W_per_m_K": 1.9, "conductivity_by_axis_within_one_100_nm_grain_W_per_m_K": {"a": 1.4, "b": 0.5, "c": 3.8}, "frequency_below_which_heat_is_carried_in_100_nm_grains_cm-1": {"50%": 158, "90%": 529}, "percent_of_heat_by_the_lowest_three_branches_in_100_nm_grains": 33, "lattice_thermal_diffusivity_mm2_per_s": 1.1, "isochoric_heat_capacity_MJ_per_m3_K": 1.83, "heat_carriers": {"median_free_path_nm": 5.1, "median_speed_km_per_s": 2.8, "median_lifetime_ps": 1.1, "percent_of_heat_capacity_that_carries_half_the_heat": 4.4}, "heat_carriers_along_the_best_direction": {"median_speed_km_per_s": 3.4, "median_lifetime_ps": 0.97, "percent_of_heat_capacity_that_carries_half_the_heat": 2.7}, "heat_carriers_along_the_worst_direction": {"median_speed_km_per_s": 1.5, "median_lifetime_ps": 5.2, "percent_of_heat_capacity_that_carries_half_the_heat": 0.44}, "frequency_below_which_heat_is_carried_cm-1": {"50%": 129, "90%": 509}, "percent_of_heat_by_frequency_cm-1": {"0 to 100": 47, "100 to 200": 12, "200 to 300": 22, "300 to 400": 7, "400 to 500": 1, "500 to 600": 7, "over 600": 4}, "percent_of_heat_by_branch": {"1": 11, "2": 13, "3": 12, "4": 2, "5": 1, "6": 2, "7 to 30": 58}, "modes_that_carry_the_most_heat": [{"branch": 3, "at": "q = (1/9, 1/5, 1/11)", "equivalent_wavevectors": 8, "frequency_cm-1": 42, "speed_km_per_s": 3.9, "lifetime_ps": 6.3, "percent_of_heat": 1.2}, {"branch": 3, "at": "q = (1/9, 0, 0)", "equivalent_wavevectors": 2, "frequency_cm-1": 30, "speed_km_per_s": 4.4, "lifetime_ps": 13, "percent_of_heat": 1.2}, {"branch": 3, "at": "q = (1/9, 1/5, 0)", "equivalent_wavevectors": 4, "frequency_cm-1": 33, "speed_km_per_s": 4.1, "lifetime_ps": 9.3, "percent_of_heat": 1.1}, {"branch": 2, "at": "q = (0, 0, 1/11)", "equivalent_wavevectors": 2, "frequency_cm-1": 15, "speed_km_per_s": 2.8, "lifetime_ps": 33, "percent_of_heat": 1.0}, {"branch": 2, "at": "q = (1/9, 0, 0)", "equivalent_wavevectors": 2, "frequency_cm-1": 18, "speed_km_per_s": 2.7, "lifetime_ps": 25, "percent_of_heat": 0.9}, {"branch": 3, "at": "q = (1/9, 0, 1/11)", "equivalent_wavevectors": 4, "frequency_cm-1": 40, "speed_km_per_s": 4.1, "lifetime_ps": 7.2, "percent_of_heat": 0.9}, {"branch": 3, "at": "q = (0, 1/5, 0)", "equivalent_wavevectors": 2, "frequency_cm-1": 15, "speed_km_per_s": 3.0, "lifetime_ps": 27, "percent_of_heat": 0.8}, {"branch": 2, "at": "q = (0, 1/5, 1/11)", "equivalent_wavevectors": 4, "frequency_cm-1": 17, "speed_km_per_s": 2.6, "lifetime_ps": 16, "percent_of_heat": 0.7}], "heat_capacity_weighted_anharmonic_linewidth_percent_of_frequency": 4.6, "cubic_forces_at_classical_thermal_displacements_percent_of_harmonic": 23, "four_phonon_percent_of_heat_carrying_phonons_scattering": 18, "tunnelling_percent_of_conductivity": 11}, "structure": {"cell": {"a": 5.884, "b": 13.241, "c": 5.535}, "sites": [["Sr", "4c", 0, 0.1024, 0.25], ["Mn", "4c", 0, 0.4927, 0.25], ["O", "8e", 0.28, 0, 0], ["I", "4c", 0, 0.7433, 0.25]], "relaxed_in": "r²SCAN+U (U = 1.7 eV on Mn)", "starting_structure": "a calculated one from the Alexandria database"}, "ground_state": {"method": "r²SCAN+U", "program": "dft", "energy_above_hull_meV_per_atom": 0, "magnetic_order": "antiferromagnetic"}, "notes_on_the_results": {"notes": ["The forces are those of the antiferromagnetic state that was calculated, at 0 K. Its spins or orbitals then have less symmetry than the crystal, so the fit averages the force constants over their domains, and misses the harmonic forces by 0.5%. Heat that the spins carry is left out, and so is their scattering of phonons. That scattering would lower the lattice's part, above all where the spins are disordered. In our test at 300 K, MnF₂, MnO and MnTe, and NiO and Fe₂O₃ with a U, came out at 0.7 to 1.4 times their measured conductivities, but Cr₂O₃ at 3.4 times.", "The conductivity would be 24% higher without four-phonon scattering, and 2% lower in the relaxation-time approximation.", "Our own correction for the longest sound waves, which phono3py's mesh samples poorly, gives 5% of the conductivity.", "The grains' walls are taken to scatter every phonon. The conductivity in grains includes 0.24 W/(m K) of tunnelling, which was calculated again with the walls' scattering added to the modes' widths. The values by axis within one grain include tunnelling.", "Tunnelling isn't calculated again for the mean values without four-phonon scattering and with one isotope of each element, but is held at 0.24 W/(m K).", "By the fitted force constants, the lowest optical mode at Γ is 65 cm⁻¹, moving the atoms mostly along c, with 52% of its kinetic energy on I, 28% on Mn and 16% on O; and the lowest mode of the waves that double the cell, at the zone-boundary point q = (1, 0, 0) ≡ (0, 1, 0), is 35 cm⁻¹, moving the atoms mostly along c, with 36% of its kinetic energy on Sr, 35% on Mn and 20% on O. Under 40 cm⁻¹ the fit can be off by tens of cm⁻¹, and can hide a weak instability. A mode can be low because its atoms are heavy, so these shares needn't show which atom is held most loosely.", "At 600 K its phonons are strongly damped. Heat then also shifts their frequencies, which is left out, and can change the value by a third or more.", "A separate calculation of its harmonic spectrum, by frozen waves, found no imaginary mode at its own wavevectors."]}, "run_times": {"this_property": ["Drawing of randomly displaced supercells: 2 s on 4 vCPUs (AMD EPYC).", "r²SCAN+U single point, 68 runs (spin-polarised): from 9 s (60 atoms, 2 k-points) to 2.9 min (100 atoms, 6 k-points) on 16 vCPUs, summing to 37 min.", "PBEsol+U single point, 4 runs (20 atoms, spin-polarised): from 10 s (12 k-points, light settings) to 46 s (24 k-points) on 4 vCPUs (Intel Xeon), summing to 89 s.", "PBEsol+U single point (20 atoms, 96 k-points, spin-polarised): 15 s on 16 vCPUs (AMD EPYC).", "PBEsol+U search for the lowest filling of the orbitals, 2 runs (20 atoms, 9 k-points, spin-polarised, light settings): 13 to 28 s each on 4 vCPUs (Intel Xeon).", "PBEsol+U relaxation (20 atoms, 24 k-points, spin-polarised, 5 steps): 7 s on 16 vCPUs (AMD EPYC).", "PBEsol+U single point with band energies, 6 runs (20 atoms, 96 k-points, spin-polarised): from 14 s (bands at 38 k-points) to 33 s (bands at 31 k-points) on 16 vCPUs, summing to 2.5 min.", "PBEsol+U DFPT permittivity and Born charges with their ground state (20 atoms, 36 k-points, further k-points of its own for the field's response, spin-polarised): 47 s on 16 vCPUs (AMD EPYC).", "phono3py and FourPhonon, phonon Boltzmann transport with three-phonon scattering and randomly sampled four-phonon processes, after a fit of force constants to given forces (10 atoms, 990 three-phonon q-points): 3.4 min on 16 vCPUs (Intel Xeon).", "Together these used 12 vCPU-hours."]}}